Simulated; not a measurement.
{"formula": "BaAs2F8", "space_group": "C2/m", "property": "one free layer's structure and bands, and the energy to peel it off the crystal", "method": {"name": "r²SCAN+rVV10, with HSE06 for the gap that is marked so", "program": "dft", "known_error": "In our tests its exfoliation energies lay within the wide scatter of measurements for three crystals and 35% under the one measurement for a fourth, the gaps of 11 monolayers were on average a fifth narrower than tunnelling spectra give on a substrate (which itself narrows them), and the ionisation energies of three dichalcogenides were within 0.15 eV of the usual values on a substrate, so that with the narrow gaps their affinities came out 0.4 to 0.6 eV too large, while wide-gap BN's ionisation energy was 1.5 eV too small. Those tests were all without HSE06."}, "notes": ["Here k is in the reciprocal vectors of the layer's cell.", "The layer's values leave out spin–orbit coupling.", "The layer was relaxed with about 14 Å of vacuum between its images, keeping its symmetry, and wasn't tested for distortions or unstable vibrations. Its cell is converged to about 0.3% by its stress, with any steps made between relaxations in fixed cells.", "The space group and the ground state are the bulk crystal's, as are the sizes of the errors in the later notes, though their warnings about the method hold for the layer too.", "The remaining notes are on the crystal's structure and ground state.", "The gap of a halide in r²SCAN+rVV10 is typically 25 to 35% too narrow, by our tests."], "caution": "Some of these results are doubtful; see the notes after them.", "structure": {"free_layer": {"layer_group_in_its_standard_setting": "c2/m11", "cell": {"a": 5.192, "b": 5.187, "gamma": 120.03}, "columns": ["element", "x", "y", "height_Å"], "atoms": [["Ba", 0.0, 0.0, 0.0], ["As", 0.6975, 0.395, -2.437], ["As", 0.3025, 0.605, 2.437], ["F", 0.9072, 0.8144, -2.657], ["F", 0.5174, 0.0348, -1.448], ["F", 0.4874, 0.4799, -1.306], ["F", 0.9925, 0.4799, -1.306], ["F", 0.0075, 0.5201, 1.306], ["F", 0.5126, 0.5201, 1.306], ["F", 0.4826, 0.9652, 1.448], ["F", 0.0928, 0.1856, 2.657]], "relaxed_in": "r²SCAN+rVV10"}, "bulk_crystal": {"cell": {"a": 9.355, "b": 5.044, "c": 6.855, "beta": 97.24}, "sites": [["Ba", "2a", 0, 0, 0], ["As", "4i", 0.3346, 0, 0.3576], ["F", "4i", 0.1374, 0, 0.4109], ["F", "4i", 0.5064, 0, 0.7986], ["F", "8j", 0.2291, 0.2476, 0.8104]], "relaxed_in": "r²SCAN+rVV10", "starting_structure": "a calculated one from the Alexandria database"}}, "values": {"exfoliation_energy_meV_per_Å2": 23.7, "exfoliation_energy_meV_per_atom": 51, "exfoliation_energy_without_relaxing_the_layer_meV_per_Å2": 28.5, "layer_band_gap_eV": 5.63, "layer_gap_is_direct": null, "layer_least_direct_gap_eV": 5.68, "layer_least_direct_gap_at": "a point near k = (0.49, −0.1)", "layer_band_gap_hse06_eV": 6.64, "layer_ionisation_energy_eV": 7.71, "layer_electron_affinity_eV": 2.08, "layer_magnetic_order": "none", "layer_thickness_between_outermost_nuclei_Å": 5.31, "layer_strain_when_freed_percent": {"least": -4.0, "greatest": 2.9}, "layer_spacing_in_the_crystal_Å": 6.8, "shortest_contact_between_layers_Å": 2.97}, "ground_state": {"method": "r²SCAN+rVV10", "program": "dft", "energy_above_hull_meV_per_atom": 36, "magnetic_order": "none"}, "notes_on_the_results": {"notes": ["The layer's gap comes out indirect, with its valence top at a point near k = (0.32, 0.34) and its conduction bottom at k = (0.5, 0), but by under 0.1 eV, too little for the method to settle.", "In HSE06, by the DFT code, at the same positions and without spin–orbit coupling, the layer's gap is 6.64 eV, direct or nearly so. The crystal's gap in HSE06 is 6.10 eV.", "The shortest contact between the crystal's layers is As–F, which may be partly a chemical bond, unlike those in the van der Waals crystals of our tests."]}, "run_times": {"this_property": ["r²SCAN+rVV10 single point, 7 runs (11 atoms): from 8 s to 10 s (both of those: 100 k-points) on 4 vCPUs, summing to 65 s.", "r²SCAN+rVV10 relaxation in a fixed cell, 6 runs (11 atoms, 25 k-points, cell with vacuum): from 7 s (4 steps) to 12 s (6 steps) on 16 vCPUs (AMD EPYC), summing to 61 s.", "r²SCAN+rVV10 single point with band energies, 2 runs (11 atoms, 25 k-points, cell with vacuum): 9 s (bands at 44 k-points) and 10 s (bands at 52 k-points) on 16 vCPUs (AMD EPYC).", "HSE06 single point with band energies, 2 runs (11 atoms): 10 s (36 k-points, bands at 2 k-points) and 16 s (15 k-points, bands at 6 k-points, cell with vacuum) on 16 vCPUs (AMD EPYC).", "Together these used 33 vCPU-minutes."]}}